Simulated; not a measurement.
{"formula": "Ca4InGe", "space_group": "C2/c", "property": "optical response and colour of a metal", "method": {"name": "r²SCAN", "program": "dft", "known_error": "In our tests on 21 metals, its reflectance near 633 nm missed the measured one by 4 percentage points in the median, but by 19 to 28 in copper, TiN and AuAl₂, and in an earlier test by 38 in VN."}, "notes": ["The spectrum is that of independent particles, without local fields or spin–orbit coupling. The free electrons' damping isn't calculated, but taken as 0.1 eV. The transitions between bands are smeared by 0.1 eV, and their lifetimes, which would smooth peaks and dips, are left out.", "A reflectance is a flat surface's at normal incidence, and the colour is that of its mirror reflection in daylight. They and ε are means over polarisations. The film is free-standing and has that mean ε, and the sunlight is AM1.5G. The sphere is far smaller than the wavelength, and a value for a range is a mean over photon energy.", "The lowest plasmon is taken as the first energy at which ε₁ rises through zero with an ε₂ under 2, or under 5 if that zero is sharp. The strongest peak of energy loss can lie far higher."], "caution": "Some of these results are doubtful; see the notes after them.", "structure": {"cell": {"a": 9.15, "b": 13.899, "c": 6.262, "beta": 109.23}, "sites": [["Ca", "8f", 0.1138, 0.1708, 0.0539], ["Ca", "8f", 0.208, 0.4279, 0.3656], ["In", "4e", 0, 0.6339, 0.25], ["Ge", "4e", 0, 0.0021, 0.25]], "relaxed_in": "r²SCAN", "starting_structure": "a calculated one from the Alexandria database"}, "values": {"unscreened_plasma_energy_of_free_electrons_eV": 2.32, "least_unscreened_plasma_energy_over_polarisations_eV": 0.43, "polarisation_of_plasmon_and_onset": "in the direction in which the crystal conducts best", "lowest_plasmon_eV": 6.8, "interband_onset_eV": null, "reflectance_percent": {"450 nm": 44, "550 nm": 54, "633 nm": 60, "650 nm": 60}, "permittivity_at_633_nm": {"ε1": -5.8, "ε2": 14}, "interband_ε2": {"0.5 eV": 19, "0.75 eV": 39, "1 eV": 31, "1.25 eV": 26, "1.5 eV": 22, "2 eV": 13, "3 eV": 6.3, "5 eV": 5.1}, "plasmonic_quality_−ε1/ε2_at_633_nm": 0.42, "colour_CIELAB": {"L*": 79, "a*": 1, "b*": 10, "C*": 10}, "sunlight_absorbed_by_an_opaque_piece_percent": 44, "daylight_through_a_10_nm_film_percent": 40, "width_of_hyperbolic_range_eV": 0.1, "absorption_of_a_small_sphere_in_water_um2_per_um3": {"400 to 700 nm": 31, "700 to 1350 nm": 5.2}, "mean_interband_ε2_from_800_to_2500_nm": 30}, "ground_state": {"method": "r²SCAN", "program": "dft", "energy_above_hull_meV_per_atom": 65, "magnetic_order": "none"}, "notes_on_the_results": {"notes": ["The free electrons' plasma energy is 2.32 eV (3.9 along c, 0.7 along b and 0.4 perpendicular to the bc plane). The plasmon is given for light polarised in the direction in which the crystal conducts best. That polarisation's ε₁ first rises through zero at 0.48 eV, but with an ε₂ of 40 that is too damped to count as a plasmon. The lowest zero that is sharp, or has little loss, is the plasmon at 6.80 eV.", "Up to 8 eV, the mean ε₂ of the transitions between bands has a local peak of 39 at 0.8 eV. For light polarised in the direction in which the crystal conducts best, the ε₂ of the transitions between bands is already over 1 at 0.3 eV, the lowest energy that is looked at, so no onset is given. A clear window, in which it stays under 1 just above the plasmon, is looked for only where the plasmon lies under 5 eV.", "At 633 nm, by axis, ε is −9.4 + 9.2i along c, −4.9 + 18i along b and −3.2 + 14i perpendicular to the bc plane. Depending on the polarisation, the reflectance runs from 53 to 67%, a contrast of 14 points.", "The absorption of a small sphere of it in water has no strong, clear peak between 0.5 and 5 eV, but rises to 86 μm² per μm³ by 5 eV. The sphere's plasmon needs ε₁ near −3.5 and a small ε₂.", "From 0.3 eV, the lowest energy that is looked at, to 0.40 eV the crystal is hyperbolic: ε₁ is negative for one polarisation and positive for another, and in both larger in size than ε₂. The loss matters least at 0.30 eV, where ε is −108 + 57i at 3° from c and 28 + 1.5i nearly perpendicular to the bc plane. Its upper end is set by the negative ε₁, and just beyond it ε is −28 + 33i nearly perpendicular to the ab plane.", "Its free electrons move almost only along one direction. Such a metal often opens a gap by a Peierls distortion, which needs a larger cell or less symmetry than the relaxation allows."]}, "run_times": {"this_property": ["r²SCAN single point with independent-particle optics (12 atoms, 200 k-points, 100-point k-mesh for the optics, 209 bands, k·p interpolation between the k-points): 92 s on 16 vCPUs (AMD EPYC)."]}}